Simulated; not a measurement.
{"step": "Ru(CH2CHCH2)2(cod)* → Ru(CH2CHCH2)2* + cod*", "covered_by": "O*, 12 in the cell, or 7.5 a nm²", "abbreviations": {"cod": "1,5-cyclooctadiene, C8H12"}, "face": "Ru(0001)", "about": "Part of a network of reactions for the thermal atomic layer deposition of Ru on itself. The slab was cut from the crystal at rev-vdW-DF2's lattice (a = 2.711, c = 4.276 Å), and is 6.4 Å thick, with its lowest 50% of atoms held. In rev-vdW-DF2's tests of this slab with Cl, CO and an adatom, a finer k-mesh than the energies' moved an energy of adsorption by up to 0.01 eV (0.5%), a wider cell (where the site was the same) by 0.01 eV (0.6%), and more held layers by 0.07 eV (3.3%), where the percentages are of those energies' mean size.", "method": "Plane-wave PAW DFT in our DFT code. rev-vdW-DF2 made the structures and vibrations, from starts that learned potentials proposed, and r²SCAN+rVV10, optB88-vdW and RPBE are single points on those structures. optB88-vdW is close kin to rev-vdW-DF2, so their agreement shows little. RPBE has no dispersion, so it binds large fragments too weakly, to the slab and to each other. A star marks what is adsorbed. Energies are electronic, with no zero-point energy unless they say so. PET-MAD ran with D3 dispersion. The slab is Ru100, with its lowest 50 atoms held, in a cell of 1.59 nm² by 27.5 Å, with a dipole correction. Its k-mesh is 2×2 shifted for structures and 3×3 shifted for energies, which are extrapolated from a Gaussian smearing of 0.2 eV. Each energy had a search for lower electronic states. rev-vdW-DF2's also tested for a magnet, and the other methods have spin only where it found one. In a bond or a structure the slab's atoms are marked (s) and the layer's (l), and z is from the slab's highest atom under the layer alone. Atoms count as bonded within 1.22 times the sum of their covalent radii plus 0.1 Å, and hollows of different stacking aren't told apart. Wavenumbers are with the slab held still, so by the reduced mass the stretch of a bond to one of its atoms is too low, by up to about half where that atom is much the lighter. The layer is held still too, so the stretch of a heavy atom's bond to one of its light atoms can be several times too low. The layer's copies are spectators, and whatever the equation names is added to them. Every structure has that same count, which stay whole on the slab but are arranged anew, and its energy is taken against the layer alone, as its own search arranged it, which needn't be the lowest way. What is added can squeeze the spectators into the rest of a small cell, which can cost more than on a wide face at this coverage. Only a metal atom that is added, bare or in a complex, may bond to spectators, and not if one of its ligands is their like. Any other bond to one counts as another species, and so as another step. Whether such a layer would form, or last at a process's temperature, isn't tested here. Each reactant and product is at its lowest found, in a cell of its own with the whole layer. But Ru(CH2CHCH2)2(cod)* was sought by landing the free molecule, so a lower form may lie behind a barrier. A path may pass through such a form, and the values still count from the given one.", "the_layer_alone_in_rev-vdW-DF2": {"copies_by_their_bonds": {"O to 3 Ru": 12}}, "search": "The learned potential PET-MAD began 32 scans, tried tops in 160 further arrangements of the spectators, and refined the lowest. DFT tried 1 of its lowest paths, and a lower one may exist. Moves between sites, of the spectators too, are taken to be faster than the step.", "known_errors": ["Against 15 barriers of small molecules on Ru, Rh, Ir and NiAl, derived from measurements (three are those of functionals that match molecular beams, one of them RPBE), the mean absolute error was 0.41 eV (46% of the mean size) in rev-vdW-DF2, 0.50 (55%) in r²SCAN+rVV10, 0.35 (39%) in optB88-vdW and 0.16 (18%) in RPBE. On average rev-vdW-DF2 put the 7 from the gas 0.56 eV (77%) too low, the 5 splittings on the surface 0.29 eV (31%) too low and the 3 recombinations 0.28 eV (22%) too high. In rev-vdW-DF2, 29 differences between them of over 0.2 eV (0.87 on average) were 58% off, and 86% had the right sign. So rev-vdW-DF2 missed our pass mark (0.2 eV and 25%, with differences under 50% off and 85% right in sign). RPBE met it. Trends between faces are barely tested. No measured case had a halogen, a precursor or a large ligand, or was on Mo or a silicide.", "In all 26 whole reactions that were checked against tabulated enthalpies (of metal halides, carbonyls and RuO₄), all four methods put the way from the gaseous precursor to the film too far uphill, by a mean 1.6 to 1.9 eV a molecule (47% to 57% of the mean size). Their spread doesn't show this error, and how it's shared among the steps is unknown.", "That check is of clean faces. Among spectators only two values were checked, water's binding among O on Ru and CO's barrier to burning among O on Rh (with 0.44 of a layer, against the measured 0.5), and the mean absolute error was 0.18 eV (20% of the mean size) in rev-vdW-DF2, 0.33 (37%) in r²SCAN+rVV10, 0.18 (21%) in optB88-vdW and 0.27 (30%) in RPBE. These are too few for a pass.", "A lower arrangement may exist. A fragment that is no step's reactant has seldom had such a start.", "Of 161 random states and tops on covered faces, a search twice as long from another seed found one lower by over 0.1 eV for 29 (18%), by 1.12 eV at most, and only a higher one for 25. It found one for 1 of the 2 that had none.", "In 14 random cases with no spin in the narrower cells, VASP's r²SCAN+rVV10 gave the saddles' heights over their two ends within 0.008 eV of this program's on average (1.0% of their mean size), and 0.04 eV at worst."], "outcome": "The top is a saddle that was converged on DFT's forces, with a negative curvature along its mode. DFT relaxations from its two sides gave the structures before and after it. Those could stop at 0.05 eV/Å, so either may be a shelf and no true minimum.", "top_above_the_reactants_eV": {"covered": {"rev-vdW-DF2": 1.72, "r²SCAN+rVV10": 1.63, "optB88-vdW": 1.55, "RPBE": 1.9, "range": "0.35 eV, 21% of their mean size (0.17 eV without RPBE)"}}, "top_above_the_free_molecule_eV": {"covered": {"rev-vdW-DF2": 0.22, "r²SCAN+rVV10": -0.27, "optB88-vdW": -0.11, "RPBE": 2.21, "range": "2.48 eV, 353% of their mean size (0.49 eV without RPBE)", "signs": "differ"}}, "rates": {"about": "By transition-state theory, at kT/h over the highest in free energy of the top and the two sides, with no tunnelling, diffusion or count of equivalent paths. Where two fragments meet, a constant is per site, and is to be multiplied by both coverages. The adsorbate's atoms vibrate harmonically on a rigid slab, with imaginary modes and those under 50 cm⁻¹ raised to that, which understates the entropy of what is loosely bound. They leave out the layer's own vibrations and the entropy of its arrangements. The products apart have no energy here, so no rise to them is counted.", "°C": [200, 300, 400], "forward": {"rev-vdW-DF2_zero_point_change_to_the_top_eV": -0.05, "rev-vdW-DF2_prefactor_over_the_top_at_300_°C_per_s": "1.0e+13", "log10_rate_constant_per_s": {"rev-vdW-DF2": [-4.8, -1.6, 0.6], "r²SCAN+rVV10": [-3.9, -0.9, 1.2], "optB88-vdW": [-3.1, -0.2, 1.8], "RPBE": [-6.8, -3.3, -0.8], "range": [3.7, 3.1, 2.6], "range_without_RPBE": [1.7, 1.4, 1.2]}}, "from_the_gas": {"about": "Of an ideal gas that is trapped at every collision, and then either leaves or takes this step, on 15 sites a nm². It assumes a free way to where the path begins, which may be a ready hole in the layer, so the real chance may be orders of magnitude lower.", "collisions_per_site_and_s_at_10_Pa": [4700.0, 4300.0, 4000.0], "log10_chance_per_collision_if_the_way_in_is_free": {"rev-vdW-DF2": [-6.8, -6.3, -5.8], "r²SCAN+rVV10": [-1.7, -2.0, -2.2], "optB88-vdW": [-3.4, -3.4, -3.4], "RPBE": [-28.0, -23.7, -20.7], "range": [26.3, 21.7, 18.5], "range_without_RPBE": [5.1, 4.3, 3.6]}}}, "in_rev-vdW-DF2": {"apart": {"Ru(CH2CHCH2)2(cod)*": "C to 1 Ru (×2)"}, "along_the_path": {"before": {"eV_against_the_top_on_the_structures_mesh": -1.03, "parting_Ru1–C20_Å": 2.23, "bonded": "it lies clear of the slab"}, "top": {"eV_against_the_top_on_the_structures_mesh": 0.0, "parting_Ru1–C20_Å": 2.64, "bonded": "C to 1 Ru (×2)"}, "after": {"eV_against_the_top_on_the_structures_mesh": -1.33, "parting_Ru1–C20_Å": 5.7, "bonded": "Ru to 3 Ru; C to 1 Ru; Ru to a spectator's O"}}, "at_the_top": {"bonds_to_the_slab_Å": {"C28–Ru(s)": [2.24], "C30–Ru(s)": [2.32]}, "own_bonds_Å": {"Ru1–C2": 2.25, "Ru1–C5": 2.14, "C2–C5": 1.4, "Ru1–C7": 2.12, "C5–C7": 1.44, "Ru1–C10": 2.15, "Ru1–C13": 2.18, "C10–C13": 1.42, "Ru1–C15": 2.24, "C13–C15": 1.4, "C18–C20": 1.37, "C20–C22": 1.51, "C22–C25": 1.54, "C25–C28": 1.5, "C28–C30": 1.43, "C30–C32": 1.51, "C18–C35": 1.51, "C32–C35": 1.54}, "bader_charge_e": 0.55, "bader_charges_e": {"Ru1": 0.73, "C2": -0.14, "C5": -0.07, "C7": -0.1, "C10": -0.11, "C13": -0.06, "C15": -0.16, "C18": -0.07, "C20": -0.08, "C22": 0.05, "C25": 0.05, "C28": -0.11, "C30": -0.17, "C32": 0.05, "C35": 0.04}, "work_function_eV": {"the_layer_alone": 6.06, "with_it": 4.33}, "moment_of_the_cell_μB": 0.65, "wavenumbers_cm-1": "20i 47 50 56 70 86 111 120 129 146 154 167 169 174 196 226 245 254 301 332 357 368 384 405 410 416 449 489 535 537 557 575 670 721 730 741 745 776 779 788 830 835 840 886 898 901 904 926 935 939 953 961 969 975 982 985 1006 1013 1020 1063 1104 1143 1165 1168 1190 1195 1204 1209 1217 1227 1280 1283 1304 1321 1345 1355 1374 1384 1386 1390 1407 1410 1423 1444 1455 1471 1471 1493 1581 2821 2901 2908 2930 2967 2977 2991 2995 3006 3010 3010 3027 3027 3045 3047 3047 3056 3060 3074 3108 3119 3136", "to_the_nearest_spectators_Å": ["H17–O(l) 2.12", "H11–O(l) 2.14", "H34–O(l) 2.23"]}}, "notes": ["The clean face's top is no saddle.", "The two faces' tops are bound in unlike ways, so their difference includes a change of path.", "In RPBE the reactant lies above the free molecule at this structure, so barriers and rates from that state mean little there."], "doubts": ["Some of these results are doubtful; see the notes after them."], "notes_on_the_results": {"doubts": ["On PET-MAD 13 of 112 starts of Ru(CH2CHCH2)2(cod)* on the clean face broke up, so it may split as it lands. Its state is only the lowest that stayed whole."]}, "run_times": ["a search for a fragment's layers with the learned potential PET-MAD (137 atoms): 3,325 s on 16 vCPUs (AMD EPYC).", "anneals by molecular dynamics, and relaxations with a learned potential, and not DFT (112 atoms): 113 s on one shared H100.", "relaxations with a learned potential, and not DFT (112 atoms): 1 s on one shared H100.", "rev-vdW-DF2 relaxation of a slab in our DFT code, 4 runs (112 atoms): 83 to 99 s each on 16 vCPUs (AMD EPYC).", "rev-vdW-DF2 single point on a slab in our DFT code, with a search for lower electronic states, 3 runs (112 atoms): 66 to 700 s each on 16 vCPUs (AMD EPYC).", "a search for a fragment's poses with the learned potential PET-MAD (137 atoms): 1,658 s on 16 vCPUs (Intel Xeon).", "a search for a step's saddles with the learned potential PET-MAD, 2 runs (137 to 149 atoms): 4,515 to 5,181 s each on 16 vCPUs (AMD EPYC, Intel Xeon).", "a search for a fragment's poses among spectators with the learned potential PET-MAD (149 atoms): 546 s on 16 vCPUs (Intel Xeon).", "rev-vdW-DF2 search for a saddle and its ends in our DFT code, with the learned potential PET-MAD choosing the steps (149 atoms): 4,937 s on 16 vCPUs (AMD EPYC).", "r²SCAN+rVV10 single point on a slab in our DFT code, with a search for lower electronic states (112 atoms): 411 s on 16 vCPUs (AMD EPYC).", "optB88-vdW single point on a slab in our DFT code, with a search for lower electronic states (112 atoms): 93 s on 16 vCPUs (AMD EPYC).", "RPBE single point on a slab in our DFT code, with a search for lower electronic states (112 atoms): 111 s on 16 vCPUs (AMD EPYC).", "rev-vdW-DF2 single point on a slab in our DFT code, with a search for lower electronic states (149 atoms): 676 s on 32 vCPUs (Intel Xeon).", "r²SCAN+rVV10 single point on a slab in our DFT code, with a search for lower electronic states (149 atoms): 679 s on 32 vCPUs (AMD EPYC).", "optB88-vdW single point on a slab in our DFT code, with a search for lower electronic states (149 atoms): 625 s on 32 vCPUs (Intel Xeon).", "RPBE single point on a slab in our DFT code, with a search for lower electronic states (149 atoms): 398 s on 32 vCPUs (AMD EPYC).", "rev-vdW-DF2 force constants of an adsorbate by finite differences in our DFT code, 7 runs (149 atoms): 2,276 to 11,810 s each on 16 vCPUs (AMD EPYC, Intel Xeon)."]}